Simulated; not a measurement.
{"formula": "TlFe3(SO4)2(OH)6", "space_group": "R-3m", "property": "infrared spectrum", "method": {"name": "r²SCAN+U (U = 2.5 eV on Fe), from the harmonic vibrations at Γ and the Born charges, with those charges from Berry phases, and with the electronic permittivity in HSE06", "program": "dft", "known_error": "In our tests of r²SCAN on 200 measured infrared and Raman lines of 41 crystals, half of the frequencies were within 1.6% and nine in ten within 7%, soft ones worst, but no intensity was compared with a measurement; none of those tests was on a magnet."}, "notes": ["In our tests HSE06's electronic permittivity was 5% below the measured one in MnO, and 7 to 25% below PBEsol+U's in four oxides.", "By symmetry, the optical modes are 8A1g + 11Eg, seen in Raman spectra alone; 10A2u + 14Eu, seen in infrared spectra alone; and 4A1u + 3A2g, seen in neither.", "Only a few kinds of bond are examined in naming a mode's motion, so it may also stretch others.", "The magnetic order has less symmetry than the atoms, and the modes are averaged over its domains, so any splitting that it causes is left out.", "The lines are at their harmonic, transverse frequencies. Stability away from Γ wasn't calculated. Intensities are areas, averaged over directions and for a mole of the formula as it's written. A relative one has the largest as 100, and is null where symmetry forbids the line. Brackets give the direction of the field that is absorbed. Only the main shares of the kinetic energy are given.", "Harmonic stretches of bonds to H lie several per cent above the real ones.", "The values leave out spin–orbit coupling.", "The remaining notes are on the crystal's structure and ground state.", "In our tests on oxides, the gap in r²SCAN with a U missed measured ones by 0.5 eV on average, and was about as often too wide as too narrow.", "r²SCAN+U can choose the wrong magnetic order, or give one to a crystal that really has none."], "caution": "Some of these results are doubtful; see the notes after them.", "values": {"infrared_active_lines": 24, "strongest_line_cm-1": 988, "its_intensity_km_per_mol": 3890, "total_intensity_km_per_mol": 21479, "highest_polar_longitudinal_frequency_cm-1": 3635, "lines": [{"frequency_cm-1": 53, "symmetry": "Eu (⊥ c)", "relative_intensity": 0, "raman_active": false, "kinetic_energy": "Tl 66%, O 16%"}, {"frequency_cm-1": 77, "symmetry": "A2u (∥ c)", "relative_intensity": 3, "raman_active": false, "kinetic_energy": "Tl 68%, O 19%"}, {"frequency_cm-1": 104, "symmetry": "A1u", "relative_intensity": null, "raman_active": false, "kinetic_energy": "O 52%, Fe 46%"}, {"frequency_cm-1": 128, "symmetry": "Eu (⊥ c)", "relative_intensity": 0, "raman_active": false, "kinetic_energy": "Fe 53%, O 38%"}, {"frequency_cm-1": 133, "symmetry": "A2g", "relative_intensity": null, "raman_active": false, "kinetic_energy": "O 100%", "motion": "turns SO₄ groups"}, {"frequency_cm-1": 134, "symmetry": "Eg", "relative_intensity": null, "raman_active": true, "kinetic_energy": "O 70%, S 30%", "motion": "shifts SO₄ groups"}, {"frequency_cm-1": 157, "symmetry": "Eu (⊥ c)", "relative_intensity": 5, "raman_active": false, "kinetic_energy": "O 60%, Fe 27%"}, {"frequency_cm-1": 169, "symmetry": "A1u", "relative_intensity": null, "raman_active": false, "kinetic_energy": "O 58%, Fe 41%", "motion": "turns SO₄ groups"}, {"frequency_cm-1": 199, "symmetry": "Eu (⊥ c)", "relative_intensity": 8, "raman_active": false, "kinetic_energy": "Fe 63%, O 35%"}, {"frequency_cm-1": 203, "symmetry": "Eg", "relative_intensity": null, "raman_active": true, "kinetic_energy": "O 98%", "motion": "shifts OH groups"}, {"frequency_cm-1": 211, "symmetry": "A2u (∥ c)", "relative_intensity": 8, "raman_active": false, "kinetic_energy": "O 89%", "motion": "shifts OH groups"}, {"frequency_cm-1": 218, "symmetry": "Eg", "relative_intensity": null, "raman_active": true, "kinetic_energy": "O 99%", "motion": "turns SO₄ groups"}, {"frequency_cm-1": 220, "symmetry": "A1g", "relative_intensity": null, "raman_active": true, "kinetic_energy": "O 69%, S 30%", "motion": "shifts SO₄ groups"}, {"frequency_cm-1": 227, "symmetry": "Eu (⊥ c)", "relative_intensity": 23, "raman_active": false, "kinetic_energy": "O 79%, Fe 18%", "motion": "shifts OH groups"}, {"frequency_cm-1": 235, "symmetry": "Eu (⊥ c)", "relative_intensity": 0, "raman_active": false, "kinetic_energy": "O 65%, Fe 34%"}, {"frequency_cm-1": 280, "symmetry": "A2u (∥ c)", "relative_intensity": 15, "raman_active": false, "kinetic_energy": "Fe 49%, O 38%"}, {"frequency_cm-1": 289, "symmetry": "A1g", "relative_intensity": null, "raman_active": true, "kinetic_energy": "O 93%", "motion": "shifts OH groups"}, {"frequency_cm-1": 323, "symmetry": "A2u (∥ c)", "relative_intensity": 6, "raman_active": false, "kinetic_energy": "Fe 79%, O 18%"}, {"frequency_cm-1": 334, "symmetry": "Eg", "relative_intensity": null, "raman_active": true, "kinetic_energy": "O 93%", "motion": "shifts OH groups"}, {"frequency_cm-1": 415, "symmetry": "A1g", "relative_intensity": null, "raman_active": true, "kinetic_energy": "O 93%", "motion": "shifts OH groups"}, {"frequency_cm-1": 416, "symmetry": "A2g", "relative_intensity": null, "raman_active": false, "kinetic_energy": "O 94%", "motion": "shifts OH groups"}, {"frequency_cm-1": 416, "symmetry": "A2u (∥ c)", "relative_intensity": 0, "raman_active": false, "kinetic_energy": "O 56%, Fe 33%", "motion": "shifts OH groups"}, {"frequency_cm-1": 434, "symmetry": "Eu (⊥ c)", "relative_intensity": 17, "raman_active": false, "kinetic_energy": "O 58%, Fe 38%", "motion": "stretches Fe–O"}, {"frequency_cm-1": 444, "symmetry": "Eg", "relative_intensity": null, "raman_active": true, "kinetic_energy": "O 95%", "motion": "bends SO₄ groups"}, {"frequency_cm-1": 453, "symmetry": "Eu (⊥ c)", "relative_intensity": 22, "raman_active": false, "kinetic_energy": "O 90%", "motion": "bends SO₄ groups"}, {"frequency_cm-1": 483, "symmetry": "Eu (⊥ c)", "relative_intensity": 40, "raman_active": false, "kinetic_energy": "O 78%, Fe 15%", "motion": "shifts OH groups"}, {"frequency_cm-1": 501, "symmetry": "A1u", "relative_intensity": null, "raman_active": false, "kinetic_energy": "O 80%", "motion": "shifts OH groups"}, {"frequency_cm-1": 543, "symmetry": "Eg", "relative_intensity": null, "raman_active": true, "kinetic_energy": "O 50%, H 48%"}, {"frequency_cm-1": 556, "symmetry": "A2u (∥ c)", "relative_intensity": 34, "raman_active": false, "kinetic_energy": "H 90%", "motion": "turns OH groups"}, {"frequency_cm-1": 562, "symmetry": "Eg", "relative_intensity": null, "raman_active": true, "kinetic_energy": "O 55%, H 44%", "motion": "shifts OH groups"}, {"frequency_cm-1": 600, "symmetry": "Eu (⊥ c)", "relative_intensity": 0, "raman_active": false, "kinetic_energy": "O 49%, H 32%, S 18%", "motion": "bends SO₄ groups"}, {"frequency_cm-1": 610, "symmetry": "A2u (∥ c)", "relative_intensity": 3, "raman_active": false, "kinetic_energy": "O 79%, S 18%", "motion": "bends SO₄ groups"}, {"frequency_cm-1": 610, "symmetry": "A1g", "relative_intensity": null, "raman_active": true, "kinetic_energy": "O 82%, S 18%", "motion": "bends SO₄ groups"}, {"frequency_cm-1": 626, "symmetry": "Eg", "relative_intensity": null, "raman_active": true, "kinetic_energy": "O 69%, S 23%", "motion": "bends SO₄ groups"}, {"frequency_cm-1": 646, "symmetry": "Eu (⊥ c)", "relative_intensity": 16, "raman_active": false, "kinetic_energy": "H 63%, O 29%", "motion": "turns OH groups"}, {"frequency_cm-1": 765, "symmetry": "A1g", "relative_intensity": null, "raman_active": true, "kinetic_energy": "H 97%", "motion": "turns OH groups"}, {"frequency_cm-1": 954, "symmetry": "A2g", "relative_intensity": null, "raman_active": false, "kinetic_energy": "H 94%", "motion": "turns OH groups"}, {"frequency_cm-1": 988, "symmetry": "Eu (⊥ c)", "relative_intensity": 100, "raman_active": false, "kinetic_energy": "H 72%, O 18%", "motion": "turns OH groups"}, {"frequency_cm-1": 990, "symmetry": "A2u (∥ c)", "relative_intensity": 5, "raman_active": false, "kinetic_energy": "O 99%", "motion": "stretches S–O symmetrically"}, {"frequency_cm-1": 993, "symmetry": "A1g", "relative_intensity": null, "raman_active": true, "kinetic_energy": "O 99%", "motion": "stretches S–O symmetrically"}, {"frequency_cm-1": 995, "symmetry": "A1u", "relative_intensity": null, "raman_active": false, "kinetic_energy": "H 90%", "motion": "turns OH groups"}, {"frequency_cm-1": 1001, "symmetry": "Eg", "relative_intensity": null, "raman_active": true, "kinetic_energy": "H 79%", "motion": "turns OH groups"}, {"frequency_cm-1": 1060, "symmetry": "Eu (⊥ c)", "relative_intensity": 54, "raman_active": false, "kinetic_energy": "O 45%, S 34%, H 20%", "motion": "stretches S–O antisymmetrically"}, {"frequency_cm-1": 1085, "symmetry": "Eg", "relative_intensity": null, "raman_active": true, "kinetic_energy": "O 51%, S 35%", "motion": "stretches S–O antisymmetrically"}, {"frequency_cm-1": 1157, "symmetry": "A1g", "relative_intensity": null, "raman_active": true, "kinetic_energy": "O 55%, S 45%", "motion": "stretches S–O antisymmetrically"}, {"frequency_cm-1": 1162, "symmetry": "A2u (∥ c)", "relative_intensity": 56, "raman_active": false, "kinetic_energy": "O 54%, S 46%", "motion": "stretches S–O antisymmetrically"}, {"frequency_cm-1": 3592, "symmetry": "Eu (⊥ c)", "relative_intensity": 83, "raman_active": false, "kinetic_energy": "H 94%", "motion": "stretches O–H"}, {"frequency_cm-1": 3593, "symmetry": "Eg", "relative_intensity": null, "raman_active": true, "kinetic_energy": "H 94%", "motion": "stretches O–H"}, {"frequency_cm-1": 3618, "symmetry": "A2u (∥ c)", "relative_intensity": 54, "raman_active": false, "kinetic_energy": "H 94%", "motion": "stretches O–H"}, {"frequency_cm-1": 3624, "symmetry": "A1g", "relative_intensity": null, "raman_active": true, "kinetic_energy": "H 94%", "motion": "stretches O–H"}]}, "structure": {"cell": {"a": 7.365, "c": 17.638}, "sites": [["Tl", "3a", 0, 0, 0], ["Fe", "9d", 0.5, 0, 0.5], ["H", "18h", 0.1382, 0.8618, 0.5557], ["S", "6c", 0, 0, 0.3053], ["O", "6c", 0, 0, 0.3882], ["O", "18h", 0.1097, 0.8903, 0.7235], ["O", "18h", 0.1281, 0.8719, 0.1373]], "relaxed_in": "r²SCAN+U (U = 2.5 eV on Fe)", "starting_structure": "a measured one from the Crystallography Open Database"}, "ground_state": {"method": "r²SCAN+U", "program": "dft", "energy_above_hull_meV_per_atom": 0, "magnetic_order": "ferrimagnetic", "kind_of_order_is_decided_in_this_method": false}, "notes_on_the_results": {"notes": ["The second strongest line, at 3592 cm⁻¹, is 83% as strong as the strongest, so a small error could make them change places.", "The Born charges, as means over directions and each element's atoms, are 1.90 for Tl, 3.74 for Fe, 0.54 for H, 4.11 for S and −1.76 for O. A line's dipole needn't follow from the mean Born charges, since their principal values run from 1.64 to 2.44 for Tl, from 0.32 to 0.92 for H and from −3.08 to −0.91 for O.", "The remaining notes are on the crystal's structure and ground state.", "The crystal's relaxation began in space group R32 with 26 atoms in the primitive cell, and ended within 0.03 Å of the higher symmetry of space group R-3m.", "The magnetic order is undecided, since the lowest states are too close to rank with confidence.", "The gap depends on the order: in r²SCAN+U and on the same k-points, another state, with opposed spins and no net moment, has a gap that is 0.17 eV wider.", "A non-collinear magnetic order, of which none was calculated, is likely to be lower.", "In its magnetic order, a distortion shifts atoms by up to 0.01 Å, which is averaged out in the structure that is given."]}, "run_times": {"this_property": ["r²SCAN+U finite-difference Γ-point phonons with their ground state (26 atoms, 60 k-points, spin-polarised): 11 min on 16 vCPUs (AMD EPYC).", "r²SCAN+U single point with Berry-phase polarisation, 46 runs (26 atoms, 4×4×4 k-mesh, spin-polarised): 14 to 26 s each on 16 vCPUs (AMD EPYC), summing to 15 min.", "HSE06 single point (26 atoms, 16 k-points, spin-polarised): 27 s on 16 vCPUs (AMD EPYC).", "HSE06 DFPT permittivity and Born charges with their ground state (26 atoms, 16 k-points, further k-points of its own for the field's response, spin-polarised): 3.6 min on 32 vCPUs (AMD EPYC).", "Together these used 9.0 vCPU-hours."]}}